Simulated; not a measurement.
{"step": "CH3CH(CH3)N* → CH3C(CH3)N* + H*", "face": "Ni₂Al₃(10-11)", "about": "Part of a network of reactions for the thermal atomic layer deposition of Ni2Al3 on itself. The slab was cut from the crystal at rev-vdW-DF2's lattice (a = 4.023, c = 4.895 Å), and is 8.5 Å thick, with its lowest 56% of atoms held and Al outermost. In rev-vdW-DF2 it had the lowest surface energy of 27 endings of 9 low-index faces that aren't polar, each in its smallest cell, at chemical potentials midway between those of the film's equilibria with its two neighbouring solids. In rev-vdW-DF2's tests of this slab with Cl, CO and an adatom, a finer k-mesh than the energies' moved an energy of adsorption by up to 0.01 eV (0.9%), a wider cell (where the site was the same) by 0.01 eV (0.9%), and more held layers by 0.04 eV (2.9%), where the percentages are of those energies' mean size.", "method": "Plane-wave PAW DFT in our DFT code. rev-vdW-DF2 made the structures and vibrations, from starts that learned potentials proposed, and r²SCAN+rVV10, optB88-vdW and RPBE are single points on those structures. optB88-vdW is close kin to rev-vdW-DF2, so their agreement shows little, and RPBE has no dispersion, so it binds large fragments too weakly. A star marks what is adsorbed. Each fragment is alone in its cell on a clean face, where a film that grows is crowded and rough. Energies are electronic, with no zero-point energy unless they say so. The slab is Al60Ni30, with its lowest 50 atoms held, in a cell of 1.21 nm² by 25 Å, with a dipole correction. Its k-mesh is 2×2 shifted for structures and 3×3 for energies, which are extrapolated from a Gaussian smearing of 0.2 eV. Each energy had a search for lower electronic states. rev-vdW-DF2's also tested for a magnet, and the other methods have spin only where it found one. Wavenumbers are with the slab held still, so by the reduced mass the stretch of a bond to one of its atoms is too low, by up to about half where that atom is much the lighter. Reactants and products are each at their lowest found, and apart, from runs that aren't among those timed here. Atoms count as bonded within 1.22 times the sum of their covalent radii plus 0.1 Å, and hollows of different stacking aren't told apart.", "search": "The learned potential PET-MAD began 18 scans and 40 guesses with the bonds half made, and refined the lowest, which it also tried at 24 other places. Another learned potential climbed from 32 copies of the lowest tops. DFT tried 4 of the lowest paths, and a lower one may exist. Moves between sites and conformers are taken to be faster than the step. One calculator jumped between all these structures, which is the likely cause of any warning on its trajectory's energy.", "known_errors": ["Against 15 barriers of small molecules on Ru, Rh, Ir and NiAl, derived from measurements (three are those of functionals that match molecular beams, one of them RPBE), the mean absolute error was 0.41 eV (46% of the mean size) in rev-vdW-DF2, 0.50 (55%) in r²SCAN+rVV10, 0.35 (39%) in optB88-vdW and 0.16 (18%) in RPBE. On average rev-vdW-DF2 put the 7 from the gas 0.56 eV (77%) too low, the 5 splittings on the surface 0.29 eV (31%) too low and the 3 recombinations 0.28 eV (22%) too high. In rev-vdW-DF2, 29 differences between them of over 0.2 eV (0.87 on average) were 58% off, and 86% had the right sign. So rev-vdW-DF2 missed our pass mark (0.2 eV and 25%, with differences under 50% off and 85% right in sign). RPBE met it. Trends between faces are barely tested. No measured case had a halogen, a precursor or a large ligand, or was on Mo or a silicide.", "A random 162 steps were searched again on PET-MAD alone, about three times as hard and from another seed. In rev-vdW-DF2 its top was over 0.1 eV lower (about 14% of a typical barrier) in 24, and that much higher in 11. Only 10 of the lower ones were converged saddles that lead to the products, and those were at most 0.5 eV lower.", "As a test of the program alone, VASP made r²SCAN+rVV10 single points on the same structures for 1099 steps of smaller fragments without spin. Its barriers differed from our DFT code's by a mean 0.004 eV (0.6% of their mean size), and by at most 0.03."], "outcome": "The top is a saddle that was converged on DFT's forces, with a negative curvature along its mode. DFT relaxations from its two sides gave the structures before and after it. Those could stop at 0.05 eV/Å, so either may be a shelf and no true minimum.", "top_above_the_reactants_eV": {"rev-vdW-DF2": 0.64, "r²SCAN+rVV10": 0.74, "optB88-vdW": 0.63, "RPBE": 0.56, "range": "0.18 eV, 28% of their mean size (0.11 eV without RPBE)"}, "reaction_energy_eV": {"rev-vdW-DF2": 0.11, "r²SCAN+rVV10": 0.1, "optB88-vdW": 0.08, "RPBE": 0.19, "range": "0.11 eV, 92% of their mean size (0.03 eV without RPBE)", "signs": "agree"}, "rates": {"about": "By transition-state theory, at kT/h over the highest in free energy of the top and the two sides, with no tunnelling, diffusion or count of equivalent paths. Where two fragments meet, a constant is per site, and is to be multiplied by both coverages. The adsorbate's atoms vibrate harmonically on a rigid slab, with imaginary modes and those under 50 cm⁻¹ raised to that, which understates the entropy of what is loosely bound.", "°C": [200, 300, 400], "forward": {"rev-vdW-DF2_zero_point_change_to_the_top_eV": -0.16, "rev-vdW-DF2_prefactor_over_the_top_at_300_°C_per_s": "4.3e+12", "log10_rate_constant_per_s": {"rev-vdW-DF2": [7.5, 8.4, 9.1], "r²SCAN+rVV10": [6.4, 7.5, 8.4], "optB88-vdW": [7.6, 8.6, 9.2], "RPBE": [8.3, 9.1, 9.7], "range": [1.9, 1.6, 1.3], "range_without_RPBE": [1.2, 1.1, 0.8]}}, "backward": {"rev-vdW-DF2_zero_point_change_to_the_top_eV": 0.02, "rev-vdW-DF2_prefactor_over_the_top_at_300_°C_per_s": "1.3e+13", "log10_rate_constant_per_s": {"rev-vdW-DF2": [7.3, 8.3, 9.0], "r²SCAN+rVV10": [6.1, 7.3, 8.2], "optB88-vdW": [7.1, 8.1, 8.9], "RPBE": [9.0, 9.7, 10.2], "range": [2.9, 2.4, 2.0], "range_without_RPBE": [1.2, 1.0, 0.8]}}}, "in_rev-vdW-DF2": {"apart": {"CH3CH(CH3)N*": "N to 3 Al", "CH3C(CH3)N*": "C to 1 Al; N to 4 Al", "H*": "H to 1 Al"}, "along_the_path": {"before": {"eV_against_the_top_on_the_structures_mesh": -0.24, "parting_C5–H6_Å": 1.13, "bonded": "N to 2 Al"}, "top": {"eV_against_the_top_on_the_structures_mesh": 0.0, "parting_C5–H6_Å": 1.6, "bonded": "H to 1 Al; N to 2 Al"}, "after": {"eV_against_the_top_on_the_structures_mesh": -0.47, "parting_C5–H6_Å": 3.19, "bonded": "H to 1 Al; N to 2 Al"}}, "at_the_top": {"bonds_to_the_slab_Å": {"H6–Al(s)": [1.74], "N11–Al(s)": [1.93, 1.93]}, "own_bonds_Å": {"C1–C5": 1.51, "C5–C7": 1.52, "C5–N11": 1.34}, "bader_charge_e": -1.64, "bader_charges_e": {"C1": 0.01, "C5": 0.53, "C7": 0.03, "N11": -1.72}, "work_function_eV": {"clean": 3.87, "with_it": 3.64}, "largest_move_of_a_slab_atom_Å": 0.51, "wavenumbers_cm-1": "614i 96 117 125 178 212 232 256 317 449 586 643 784 856 911 965 1031 1059 1201 1267 1339 1353 1408 1412 1413 1432 1470 2915 2919 2969 2980 3016 3021", "structure_Å": "C1 0.00 0.00 3.31; H2 -0.90 0.10 3.93; H3 0.86 -0.21 3.97; H4 -0.12 -0.87 2.64; C5 0.29 1.26 2.52; H6 -1.13 1.39 1.78; C7 0.14 2.55 3.31; H8 0.21 3.43 2.65; H9 0.97 2.61 4.04; H10 -0.81 2.59 3.85; N11 1.21 1.20 1.54; Al(s) -1.75 1.54 0.17; Al(s) 1.65 -0.17 0.26; Al(s) 1.16 2.50 0.12"}}, "run_times": ["a search for a fragment's poses with the learned potential PET-MAD (101 atoms): 779 s on 16 vCPUs (AMD EPYC).", "a search for a step's saddles with the learned potential PET-MAD (101 atoms): 753 s on 16 vCPUs (Intel Xeon).", "rev-vdW-DF2 search for a saddle and its ends in our DFT code, with the learned potential PET-MAD choosing the steps, 2 runs (101 atoms): 546 to 1,238 s each on 16 vCPUs (Intel Xeon).", "rev-vdW-DF2 relaxation of a slab in our DFT code (90 atoms): 31 s on 16 vCPUs (AMD EPYC).", "rev-vdW-DF2 single point on a slab in our DFT code, with a search for lower electronic states, 3 runs (90 to 101 atoms): 43 to 650 s each on 16 vCPUs (Intel Xeon).", "r²SCAN+rVV10 single point on a slab in our DFT code, with a search for lower electronic states, 2 runs (90 to 101 atoms): 135 to 264 s each on 16 vCPUs (AMD EPYC, Intel Xeon).", "optB88-vdW single point on a slab in our DFT code, with a search for lower electronic states, 2 runs (90 to 101 atoms): 32 to 68 s each on 16 vCPUs (AMD EPYC).", "RPBE single point on a slab in our DFT code, with a search for lower electronic states, 2 runs (90 to 101 atoms): 42 to 54 s each on 16 vCPUs (AMD EPYC, Intel Xeon).", "searches for saddles and their ends with a learned potential, and not DFT (101 atoms): 9 s on one shared H100.", "rev-vdW-DF2 force constants of an adsorbate by finite differences in our DFT code, 2 runs (101 atoms): 697 to 1,464 s each on 16 vCPUs (Intel Xeon)."]}